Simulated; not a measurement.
{"formula": "YMgGa6", "space_group": "P4/mmm", "property": "plasma frequency and Fermi velocity", "method": {"name": "r²SCAN", "program": "The DFT code and BoltzTraP2 26.3.1", "known_error": "In our tests on 28 metals, its plasma frequencies missed the measured ones by 13% in the median and were mostly too high, most of all in the magnets Fe and FeSn, at 1.7 and 2.6 times the measured."}, "notes": ["BoltzTraP2 interpolated the bands from 2176 irreducible k-points. The sums over the Fermi surface are at 300 K, without spin–orbit coupling. The plasma frequency is Drude's, unscreened. All electrons are taken to have one mean free path λ, which isn't calculated. Correlations that make electrons heavier are left out."], "values": {"plasma_frequency_eV": 7.33, "rms_fermi_velocity_1e5_m_per_s": 9.89, "resistivity_times_mean_free_path_1e-16_ohm_m2": 9.4, "lowest_plasma_frequency_eV": 7.25, "highest_plasma_frequency_eV": 7.51, "resistivity_times_mean_free_path_along_best_axis_1e-16_ohm_m2": 8.89, "resistivity_times_mean_free_path_along_worst_axis_1e-16_ohm_m2": 9.69}, "structure": {"cell": {"a": 4.195, "c": 8.356}, "sites": [["Y", "1a", 0, 0, 0], ["Mg", "1b", 0, 0, 0.5], ["Ga", "1c", 0.5, 0.5, 0], ["Ga", "1d", 0.5, 0.5, 0.5], ["Ga", "4i", 0, 0.5, 0.2628]], "relaxed_in": "r²SCAN", "starting_structure": "a calculated one from the Alexandria database"}, "ground_state": {"method": "r²SCAN", "program": "dft", "energy_above_hull_meV_per_atom": 91, "magnetic_order": "none"}, "notes_on_the_results": {"notes": ["The plasma frequency is 7.25 eV in the ab plane and 7.51 along c, with a root mean square of 7.33. On their own k-mesh, these sums have 0.39 states per eV and atom at the Fermi level.", "The resistivity times λ is 9.69 × 10⁻¹⁶ Ω m² in the ab plane and 8.89 along c, with a harmonic mean of 9.40."]}, "run_times": {"this_property": ["r²SCAN single point with band energies, 2 runs (8 atoms, 294 k-points): 13 s (bands at 60 k-points) and 17 s (bands at 147 k-points) on 4 vCPUs (AMD EPYC).", "r²SCAN single point with band energies, 7 runs (8 atoms, 294 k-points): from 8 s (bands at 320 k-points) to 28 s (bands at 2,176 k-points) on 16 vCPUs (AMD EPYC), summing to 89 s.", "BoltzTraP2, band interpolation and Boltzmann transport, 5 runs (8 atoms): from 11 s (5 bands, 60 irreducible k-points) to 41 s (6 bands, 2,176 irreducible k-points) on 4 vCPUs (AMD EPYC), summing to 96 s.", "Together these used 32 vCPU-minutes."]}}